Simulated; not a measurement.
{"step": "Rh(CH2CHCH2)(CO)2* → Rh(CH2CHCH)(CO)2* + H*", "covered_by": "CH2CHCH2*, 2 in the cell, or 2.0 a nm²", "face": "Rh(111)", "about": "Part of a network of reactions for the thermal atomic layer deposition of Rh on itself. The slab was cut from the crystal at rev-vdW-DF2's lattice (a = 3.811 Å), and is 6.6 Å thick, with its lowest 50% of atoms held. In rev-vdW-DF2's tests of this slab with Cl, CO and an adatom, a finer k-mesh than the energies' moved an energy of adsorption by up to 0.01 eV (0.6%), a wider cell (where the site was the same) by 0.04 eV (2.1%), and more held layers by 0.06 eV (3.0%), where the percentages are of those energies' mean size. The clean slab has no moment in rev-vdW-DF2, but r²SCAN+rVV10 has a magnetic state that is 3 meV an atom lower, which isn't used.", "method": "Plane-wave PAW DFT in our DFT code. rev-vdW-DF2 made the structures and vibrations, from starts that learned potentials proposed, and r²SCAN+rVV10, optB88-vdW and RPBE are single points on those structures. optB88-vdW is close kin to rev-vdW-DF2, so their agreement shows little. RPBE has no dispersion, so it binds large fragments too weakly, to the slab and to each other. A star marks what is adsorbed. Energies are electronic, with no zero-point energy unless they say so. PET-MAD ran with D3 dispersion. The slab is Rh64, with its lowest 32 atoms held, in a cell of 1.01 nm² by 25 Å, with a dipole correction. Its k-mesh is 2×2 shifted for structures and 3×3 shifted for energies, which are extrapolated from a Gaussian smearing of 0.2 eV. Each energy had a search for lower electronic states. rev-vdW-DF2's also tested for a magnet, and the other methods have spin only where it found one. In a bond or a structure the slab's atoms are marked (s) and the layer's (l), and z is from the slab's highest atom under the layer alone. Atoms count as bonded within 1.22 times the sum of their covalent radii plus 0.1 Å, and hollows of different stacking aren't told apart. Wavenumbers are with the slab held still, so by the reduced mass the stretch of a bond to one of its atoms is too low, by up to about half where that atom is much the lighter. The layer is held still too, so the stretch of a heavy atom's bond to one of its light atoms can be several times too low. The layer's copies are spectators, and whatever the equation names is added to them. Every structure has that same count, which stay whole on the slab but are arranged anew, and its energy is taken against the layer alone, as its own search arranged it, which needn't be the lowest way. What is added can squeeze the spectators into the rest of a small cell, which can cost more than on a wide face at this coverage. Only a metal atom that is added, bare or in a complex, may bond to spectators, and not if one of its ligands is their like. Any other bond to one counts as another species, and so as another step. Whether such a layer would form, or last at a process's temperature, isn't tested here. Each reactant and product is at its lowest found, in a cell of its own with the whole layer. But Rh(CH2CHCH2)(CO)2* was sought by landing the free molecule, so a lower form may lie behind a barrier. A path may pass through such a form, and the values still count from the given one.", "the_layer_alone_in_rev-vdW-DF2": {"copies_by_their_bonds": {"C to 1 Rh (×3)": 2}}, "search": "The learned potential PET-MAD began 18 scans and 40 guesses with the bonds half made, tried tops in 64 further arrangements of the spectators, and refined the lowest. A further search put DFT's top on the clean face among the spectators. DFT tried only the lowest few paths, and a lower one may exist. Moves between sites, of the spectators too, are taken to be faster than the step.", "known_errors": ["Against 15 barriers of small molecules on Ru, Rh, Ir and NiAl, derived from measurements (three are those of functionals that match molecular beams, one of them RPBE), the mean absolute error was 0.41 eV (46% of the mean size) in rev-vdW-DF2, 0.50 (55%) in r²SCAN+rVV10, 0.35 (39%) in optB88-vdW and 0.16 (18%) in RPBE. On average rev-vdW-DF2 put the 7 from the gas 0.56 eV (77%) too low, the 5 splittings on the surface 0.29 eV (31%) too low and the 3 recombinations 0.28 eV (22%) too high. In rev-vdW-DF2, 29 differences between them of over 0.2 eV (0.87 on average) were 58% off, and 86% had the right sign. So rev-vdW-DF2 missed our pass mark (0.2 eV and 25%, with differences under 50% off and 85% right in sign). RPBE met it. Trends between faces are barely tested. No measured case had a halogen, a precursor or a large ligand, or was on Mo or a silicide.", "In all 26 whole reactions that were checked against tabulated enthalpies (of metal halides, carbonyls and RuO₄), all four methods put the way from the gaseous precursor to the film too far uphill, by a mean 1.6 to 1.9 eV a molecule (47% to 57% of the mean size). Their spread doesn't show this error, and how it's shared among the steps is unknown.", "That check is of clean faces. Among spectators only two values were checked, water's binding among O on Ru and CO's barrier to burning among O on Rh (with 0.44 of a layer, against the measured 0.5), and the mean absolute error was 0.18 eV (20% of the mean size) in rev-vdW-DF2, 0.33 (37%) in r²SCAN+rVV10, 0.18 (21%) in optB88-vdW and 0.27 (30%) in RPBE. These are too few for a pass.", "A lower arrangement may exist. A fragment that is no step's reactant has seldom had such a start.", "Of 161 random states and tops on covered faces, a search twice as long from another seed found one lower by over 0.1 eV for 29 (18%), by 1.12 eV at most, and only a higher one for 25. It found one for 1 of the 2 that had none.", "In 14 random cases with no spin in the narrower cells, VASP's r²SCAN+rVV10 gave the saddles' heights over their two ends within 0.008 eV of this program's on average (1.0% of their mean size), and 0.04 eV at worst."], "outcome": "The top is a saddle that was converged on DFT's forces, with a negative curvature along its mode. DFT relaxations from its two sides gave the structures before and after it. Those could stop at 0.05 eV/Å, so either may be a shelf and no true minimum.", "top_above_the_reactants_eV": {"covered": {"rev-vdW-DF2": 0.78, "r²SCAN+rVV10": 0.74, "optB88-vdW": 0.97, "RPBE": 1.11, "range": "0.37 eV, 41% of their mean size (0.23 eV without RPBE)"}, "clean": {"rev-vdW-DF2": 0.69, "r²SCAN+rVV10": 0.57, "optB88-vdW": 0.89, "RPBE": 1.21}}, "top_above_the_free_molecule_eV": {"covered": {"rev-vdW-DF2": -2.42, "r²SCAN+rVV10": -2.98, "optB88-vdW": -2.27, "RPBE": -0.11, "range": "2.87 eV, 148% of their mean size (0.71 eV without RPBE)", "signs": "agree"}, "clean": {"rev-vdW-DF2": -2.58, "r²SCAN+rVV10": -3.21, "optB88-vdW": -2.36, "RPBE": -0.42}}, "rise_of_the_top_from_the_clean_face_eV": {"rev-vdW-DF2": 0.16, "r²SCAN+rVV10": 0.23, "optB88-vdW": 0.09, "RPBE": 0.31, "range": "0.22 eV, 111% of their mean size (0.14 eV without RPBE)", "signs": "agree"}, "entrance": "PET-MAD pressed the molecule through the layer onto the slab and lifted it off in several ways, and DFT relaxed only the highest point of the lowest one or two, with the height of its centre held and springs that keep its bonds from stretching far, which can raise it. A point whose layer then moved by over 0.8 Å is passed over, so the easiest way in may be lower. It lay 3.1 Å from the slab, and at -0.46 eV against the free molecule in rev-vdW-DF2. So no clear barrier over the gas was seen, but the potential may hide one further in.", "rates": {"about": "By transition-state theory, at kT/h over the highest in free energy of the top and the two sides, with no tunnelling, diffusion or count of equivalent paths. Where two fragments meet, a constant is per site, and is to be multiplied by both coverages. The adsorbate's atoms vibrate harmonically on a rigid slab, with imaginary modes and those under 50 cm⁻¹ raised to that, which understates the entropy of what is loosely bound. They leave out the layer's own vibrations and the entropy of its arrangements. The products apart have no energy here, so no rise to them is counted.", "°C": [200, 300, 400], "forward": {"rev-vdW-DF2_zero_point_change_to_the_top_eV": -0.23, "rev-vdW-DF2_prefactor_over_the_top_at_300_°C_per_s": "3.6e+12", "log10_rate_constant_per_s": {"rev-vdW-DF2": [6.5, 7.7, 8.4], "r²SCAN+rVV10": [7.0, 8.0, 8.8], "optB88-vdW": [4.6, 6.0, 7.1], "RPBE": [3.1, 4.8, 6.0], "range": [3.9, 3.2, 2.8], "range_without_RPBE": [2.4, 2.0, 1.7]}}, "from_the_gas": {"about": "Of an ideal gas that is trapped at every collision, and then either leaves or takes this step, on 15 sites a nm². It assumes a free way to where the path begins, which may be a ready hole in the layer, so the real chance may be orders of magnitude lower.", "collisions_per_site_and_s_at_10_Pa": [5700.0, 5200.0, 4800.0], "log10_chance_per_collision_if_the_way_in_is_free": {"rev-vdW-DF2": [0.0, 0.0, 0.0], "r²SCAN+rVV10": [0.0, 0.0, 0.0], "optB88-vdW": [0.0, 0.0, 0.0], "RPBE": [-3.4, -3.8, -4.0], "range": [3.4, 3.8, 4.0], "range_without_RPBE": [0.0, 0.0, 0.0]}}}, "in_rev-vdW-DF2": {"apart": {"Rh(CH2CHCH2)(CO)2*": "Rh to 3 Rh; C to 1 Rh (×2)", "H*": "H to 3 Rh"}, "along_the_path": {"before": {"eV_against_the_top_on_the_structures_mesh": -0.75, "parting_C7–H9_Å": 1.09, "bonded": "Rh to 3 Rh; C to 1 Rh; C to 3 Rh"}, "top": {"eV_against_the_top_on_the_structures_mesh": 0.0, "parting_C7–H9_Å": 1.54, "bonded": "Rh to 3 Rh; C to 1 Rh (×2); H to 2 Rh; C to 3 Rh"}, "after": {"eV_against_the_top_on_the_structures_mesh": -0.18, "parting_C7–H9_Å": 2.17, "bonded": "Rh to 3 Rh; C to 1 Rh (×2); H to 3 Rh; C to 3 Rh"}}, "at_the_top": {"bonds_to_the_slab_Å": {"Rh1–Rh(s)": [2.6, 2.77, 2.77], "C7–Rh(s)": [2.1], "H9–Rh(s)": [1.79, 1.98], "C10–Rh(s)": [1.93], "C12–Rh(s)": [2.01, 2.02, 2.07]}, "own_bonds_Å": {"Rh1–C2": 2.29, "Rh1–C5": 2.11, "C2–C5": 1.4, "Rh1–C7": 2.06, "C5–C7": 1.45, "Rh1–C10": 2.05, "C10–O11": 1.19, "Rh1–O13": 2.24, "C12–O13": 1.25}, "bader_charge_e": -0.6, "bader_charges_e": {"Rh1": 0.45, "C2": -0.11, "C5": -0.06, "C7": -0.22, "C10": 0.83, "O11": -1.12, "C12": 0.54, "O13": -1.09}, "work_function_eV": {"the_layer_alone": 4.41, "with_it": 4.47}, "wavenumbers_cm-1": "785i 36 53 73 106 135 175 206 212 231 281 292 363 379 391 415 422 434 441 450 513 600 686 840 896 915 932 1089 1149 1190 1210 1367 1428 1462 1762 2996 3005 3048 3137", "to_the_nearest_spectators_Å": ["O11–H(l) 2.27", "O13–H(l) 2.51"], "structure_Å": "Rh1 0.00 0.00 2.10; C2 1.09 -0.20 4.11; H3 0.52 -1.01 4.58; H4 1.25 0.69 4.71; C5 1.88 -0.43 2.97; H6 2.63 0.30 2.66; C7 1.45 -1.46 2.05; H8 1.14 -2.44 2.44; H9 2.62 -1.76 1.07; C10 -1.46 -1.43 1.96; O11 -1.91 -2.00 2.90; C12 -1.42 1.97 1.13; O13 -1.34 1.78 2.36; Rh(s) -1.42 -1.20 0.05; Rh(s) -0.02 1.21 -0.19; Rh(s) 1.33 -1.17 -0.02; Rh(s) 4.03 -1.15 -0.18; Rh(s) -2.76 1.16 -0.15; Rh(s) -1.41 3.53 -0.13; H(l) -3.58 -3.35 2.17; H(l) -3.50 3.06 2.42"}}, "run_times": ["a search for a fragment's layers with the learned potential PET-MAD (136 atoms): 3,012 s on 16 vCPUs (AMD EPYC).", "anneals by molecular dynamics, and relaxations with a learned potential, and not DFT (80 atoms): 85 s on one shared H100.", "relaxations with a learned potential, and not DFT (80 atoms): 2 s on one shared H100.", "rev-vdW-DF2 relaxation of a slab in our DFT code, 5 runs (80 atoms): 67 to 553 s each on 16 vCPUs (AMD EPYC, Intel Xeon).", "rev-vdW-DF2 single point on a slab in our DFT code, with a search for lower electronic states, 3 runs (80 to 93 atoms): 85 to 742 s each on 16 vCPUs (AMD EPYC, Intel Xeon).", "a search for a fragment's poses with the learned potential PET-MAD (77 atoms): 1,433 s on 16 vCPUs (AMD EPYC).", "a search for a step's saddles with the learned potential PET-MAD, 3 runs (77 to 93 atoms): 274 to 1,083 s each on 16 vCPUs (AMD EPYC, Intel Xeon).", "a search for a fragment's poses among spectators with the learned potential PET-MAD (93 atoms): 1,011 s on 16 vCPUs (AMD EPYC).", "rev-vdW-DF2 search for a saddle and its ends in our DFT code, with the learned potential PET-MAD choosing the steps, 2 runs (93 atoms): 438 to 1,891 s each on 16 vCPUs (AMD EPYC, Intel Xeon).", "r²SCAN+rVV10 single point on a slab in our DFT code, with a search for lower electronic states, 2 runs (80 to 93 atoms): 132 to 144 s each on 16 vCPUs (AMD EPYC).", "optB88-vdW single point on a slab in our DFT code, with a search for lower electronic states, 2 runs (80 to 93 atoms): 50 to 133 s each on 16 vCPUs (AMD EPYC, Intel Xeon).", "RPBE single point on a slab in our DFT code, with a search for lower electronic states, 2 runs (80 to 93 atoms): 31 to 57 s each on 16 vCPUs (AMD EPYC, Intel Xeon).", "rev-vdW-DF2 force constants of an adsorbate by finite differences in our DFT code, 3 runs (93 atoms): 840 to 1,697 s each on 16 vCPUs (Intel Xeon)."]}